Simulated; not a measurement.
{"formula": "Ga3AsSe3", "space_group": "Cm", "property": "quasiparticle band gap", "method": {"name": "G₀W₀ from r²SCAN, without phonons or spin–orbit coupling, but for the values that name the coupling", "program": "dft", "known_error": "In our tests on 44 semiconductors without heavy atoms, none an oxide, G₀W₀ from r²SCAN missed the measured band gap by 0.15 eV on average, and was more often too wide."}, "notes": ["For the gap with spin–orbit coupling, each band edge is moved as the coupling moves it in r²SCAN.", "The DFT code gives the quasiparticle levels, and our own scripts extrapolate them in plane waves and k-points and interpolate them onto a denser mesh of k-points.", "Coordinates of k are in the reciprocal axes of the conventional cell."], "caution": "Some of these results are doubtful; see the notes after them.", "values": {"band_gap_eV": 1.62, "gap_type": "indirect, but nearly direct", "valence_top_at": "zone-boundary point k = (1, 0, 0)", "conduction_bottom_at": "Γ", "least_direct_gap_eV": 1.66, "least_direct_gap_at": "Γ", "numerical_error_eV": 0.06, "quasiparticle_weight_at_valence_top": 0.76, "quasiparticle_weight_at_conduction_bottom": 0.79, "gap_between_the_same_states_in_r²SCAN_eV": 0.83, "gap_between_the_same_states_with_bare_exchange_eV": 7.0, "band_gap_with_spin_orbit_eV": 1.62, "least_direct_gap_with_spin_orbit_eV": 1.65}, "measured": ["Measured on Ga2.25As0.75Se2.25 (alloy, sphalerite, F-43m): band gap 1.7 eV (conductivity and Hall vs temperature)."], "structure": {"cell": {"a": 12.975, "b": 3.88, "c": 6.787, "beta": 99.2}, "sites": [["Ga", "2a", 0, 0, 0], ["Ga", "2a", 0.2313, 0, 0.7664], ["Ga", "2a", 0.4937, 0, 0.5056], ["As", "2a", 0.4231, 0, 0.8157], ["Se", "2a", 0.1821, 0, 0.0816], ["Se", "2a", 0.6821, 0, 0.5427], ["Se", "2a", 0.9213, 0, 0.3095]], "relaxed_in": "r²SCAN+rVV10", "starting_structure": "a calculated one, made by putting other elements into a structure from the Materials Project or the Crystallography Open Database and relaxing it with the learned potential PET-OMat"}, "ground_state": {"method": "r²SCAN+rVV10", "program": "dft", "energy_above_hull_meV_per_atom": 10, "band_gap_eV": 0.79, "magnetic_order": "none"}, "notes_on_the_results": {"notes": ["G₀W₀ starts from r²SCAN without rVV10, whose gap on this structure is 0.82 eV.", "Other k-points, in another valley or along a flat band, lie so near an edge in energy that whether the gap is direct is too close to tell. Taken at face value, the valence band is about as high at a point near k = (0.67, 0, −0.19) as at the zone-boundary point k = (1, 0, 0).", "On 80 k-points, with the screening and the empty bands cut off at 100 eV, G₀W₀'s gap is an unconverged 1.62 eV. Extrapolating the mesh, from 48 and 80 points, changes that by +0.03 eV. Extrapolating the basis, by runs with harder PAW files and cutoffs of up to 260 eV on a coarser mesh, and by a remainder that is fitted to higher cutoffs in small cells, changes it by −0.03 eV. The numerical error is about ±0.06 eV, mostly from the basis.", "Spin–orbit coupling changes r²SCAN's gap by under 0.02 eV."]}, "run_times": {"this_property": ["G₀W₀@r²SCAN quasiparticle energies with their ground state, 3 runs (7 atoms): from 30 s (80 k-points, 434 bands, 100 eV screening cutoff) to 33 s (48 k-points, 434 bands, 100 eV screening cutoff) on 16 vCPUs, summing to 93 s.", "G₀W₀@r²SCAN quasiparticle energies with their ground state, 3 runs (7 atoms, 4 k-points): from 5 s (434 bands, 100 eV screening cutoff) to 17 s (875 bands, 165 eV screening cutoff) on 4 vCPUs (AMD EPYC), summing to 32 s.", "r²SCAN+rVV10 single point with band energies, 2 runs (7 atoms, 128 k-points): 7 s (bands at 2 k-points) and 9 s (bands at 33 k-points) on 4 vCPUs (AMD EPYC).", "r²SCAN single point, 2 runs (7 atoms): 8 s (60 k-points) and 22 s (240 k-points) on 4 vCPUs (AMD EPYC).", "r²SCAN single point with band energies (7 atoms, 128 k-points, bands at 226 k-points): 17 s on 16 vCPUs (AMD EPYC).", "r²SCAN single point with band energies, 2 runs (7 atoms, 128 k-points): 19 s (bands at 21 k-points) and 20 s (bands at 10 k-points) on 4 vCPUs (AMD EPYC).", "r²SCAN+SOC single point with band energies (7 atoms, 96 k-points, with a search for the band edges over many further k-points): 13 s on 16 vCPUs (AMD EPYC).", "r²SCAN single point with band energies (7 atoms, 128 k-points, bands at 1 k-point): 8 s on 4 vCPUs (AMD EPYC).", "Together these used 41 vCPU-minutes."]}}